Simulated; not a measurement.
{"material": "amorphous Ta₂O₅ on Ge", "family": "amorphous insulators on silicon, germanium and other cubic channels", "design": {"channel": "Ge", "host": "Ta", "guest": "Ta", "share": 0.5, "nitrogen": 0}, "what": "one periodic stack of amorphous Ta₂O₅ and Ge(001), with two interfaces", "formula": "Ta34Ge88O101", "method": "A stack is periodic, with two abrupt interfaces on Ge(001), and has no native oxide, interlayer, hydrogen or fixed charge. The insulator has just enough extra anions to take the electrons of the faces' cut bonds. The insulator was melted and quenched between the faces by the learned potential PET-MAD, with every mass set to 25 u, under restraints that keep the channel whole, its back bonds free of anions, the anions apart and the film unpolarised. Then r²SCAN relaxed it for up to about eight steps at one k-point, with the channel's inner planes held, and lined up the two sides by the potentials at their atoms. The insulator's edges are medians over 6 cells of the glass alone, which PET-MAD quenched and r²SCAN relaxed. They are from PBE0 with 1/ε∞ of exact exchange, in one snapshot of PET-MAD's zero-point and 300 K vibrations. The channel's edges are HSE06's at r²SCAN's lattice, with the valence edge raised as spin–orbit coupling raises r²SCAN's. The code is our DFT code, but for the channel's lattice and spin–orbit shift and the glass's ε∞, which are VASP's.", "check_against_measurements": {"summary": "This method failed its check, against internal photoemission from one group on 12 channels and photoemission from seven groups on silicon. Between channels, a change in the insulator's conduction edge over the channel's valence edge was 0.68 eV off (root mean square), where 0.5 was allowed and predicting no change gives 0.70. A change of insulator was 0.69 eV off for electrons, against 0.64, and 0.87 for holes, against 0.92. Without silica, both were about twice as far off as predicting no change. Against internal photoemission, the conduction edges of insulators other than silica lay 0.5 eV too low on silicon, on average, and 0.5 eV too high on germanium. Barriers for holes were 0.7 eV too high on average, and Al₂O₃'s and HfO₂'s on silicon 0.9 to 2.3 eV too high. Nine of the alloy channels weren't compared, SiGe among them. The channel's gap, which the barrier for electrons subtracts, is unchecked, as are the density, the permittivity and the bonds.", "properties": {}}, "caveats": ["The potential feels no long-range field, and it sets where the ions near the interface end up, and so the interface's dipole. Melting eight pairs again in r²SCAN moved their mean barriers by up to 0.7 eV, and the standard errors leave that out.", "A stack has a gap if r²SCAN gives it over 0.3 eV at its one k-point. The others are averaged in, and the mean is unsound if they are the majority.", "By our own rule, a cell is partly crystallised if its cations' strongest Bragg peak is over half a perfect crystal's. Glassy ones have 0.15 to 0.4 of it, and some lie between.", "The hybrid's gaps of these glasses can miss those of real films by about 2 eV either way. Silica's is 9.9 eV against a measured 8.9 (Afanas'ev and Stesmans, 2000)."], "this_stack": {"electron_barrier_ev": 1.996, "hole_barrier_ev": 3.065, "r2scan_gap_at_one_k_point_ev": 0.836}, "mean_of_all_stacks": {"electron_barrier_ev": 1.592, "hole_barrier_ev": 3.469, "percent_with_a_gap": 100.0}, "partly_crystallised": false, "strongest_bragg_peak_of_the_cations": 0.306, "mean_atom_of_the_channel_faces": {"bonds_to_insulator_anions": 2.062, "bonds_to_insulator_cations": 0.0, "bonds_along_the_face": 0.0, "share_with_under_four_bonds": 0.0}, "largest_force_left_ev_angstrom": 0.571, "quench_ps": 14.1, "structure_from_learned_potential": {"lattice_angstrom": [[11.361, 0.0, 0.0], [0.0, 11.361, 0.0], [0.0, 0.0, 33.181]], "sites_fractional": [["Ge", 0.0174, 0.0183, 0.4214], ["Ge", 0.2216, 0.2202, 0.4288], ["Ge", 0.9817, 0.4924, 0.4297], ["Ge", 0.2759, 0.7997, 0.4379], ["Ge", 0.4992, 0.992, 0.4283], ["Ge", 0.7836, 0.2733, 0.4257], ["Ge", 0.51, 0.5152, 0.4319], ["Ge", 0.7129, 0.7271, 0.4283], ["Ge", 0.1252, 0.3776, 0.3883], ["Ge", 0.376, 0.125, 0.3869], ["Ge", 0.1366, 0.8779, 0.3854], ["Ge", 0.3683, 0.6348, 0.3926], ["Ge", 0.6241, 0.377, 0.3884], ["Ge", 0.8792, 0.1311, 0.3814], ["Ge", 0.62, 0.872, 0.3837], ["Ge", 0.8705, 0.6311, 0.3873], ["Ge", 0.0053, 0.2564, 0.3416], ["Ge", 0.2552, 0.0029, 0.342], ["Ge", 0.0024, 0.7519, 0.3446], ["Ge", 0.2518, 0.5044, 0.3462], ["Ge", 0.5007, 0.2518, 0.3446], ["Ge", 0.7496, 0.9993, 0.3431], ["Ge", 0.4936, 0.7467, 0.3433], ["Ge", 0.7498, 0.5008, 0.3439], ["Ge", 0.125, 0.125, 0.2996], ["Ge", 0.375, 0.375, 0.2996], ["Ge", 0.125, 0.625, 0.2996], ["Ge", 0.375, 0.875, 0.2996], ["Ge", 0.625, 0.125, 0.2996], ["Ge", 0.875, 0.375, 0.2996], ["Ge", 0.625, 0.625, 0.2996], ["Ge", 0.875, 0.875, 0.2996], ["Ge", 0.0, 0.0, 0.2568], ["Ge", 0.25, 0.25, 0.2568], ["Ge", 0.0, 0.5, 0.2568], ["Ge", 0.25, 0.75, 0.2568], ["Ge", 0.5, 0.0, 0.2568], ["Ge", 0.75, 0.25, 0.2568], ["Ge", 0.5, 0.5, 0.2568], ["Ge", 0.75, 0.75, 0.2568], ["Ge", 0.125, 0.375, 0.214], ["Ge", 0.375, 0.125, 0.214], ["Ge", 0.125, 0.875, 0.214], ["Ge", 0.375, 0.625, 0.214], ["Ge", 0.625, 0.375, 0.214], ["Ge", 0.875, 0.125, 0.214], ["Ge", 0.625, 0.875, 0.214], ["Ge", 0.875, 0.625, 0.214], ["Ge", 0.0, 0.25, 0.1712], ["Ge", 0.25, 0.0, 0.1712], ["Ge", 0.0, 0.75, 0.1712], ["Ge", 0.25, 0.5, 0.1712], ["Ge", 0.5, 0.25, 0.1712], ["Ge", 0.75, 0.0, 0.1712], ["Ge", 0.5, 0.75, 0.1712], ["Ge", 0.75, 0.5, 0.1712], ["Ge", 0.125, 0.125, 0.1284], ["Ge", 0.375, 0.375, 0.1284], ["Ge", 0.125, 0.625, 0.1284], ["Ge", 0.375, 0.875, 0.1284], ["Ge", 0.625, 0.125, 0.1284], ["Ge", 0.875, 0.375, 0.1284], ["Ge", 0.625, 0.625, 0.1284], ["Ge", 0.875, 0.875, 0.1284], ["Ge", 0.0005, 0.0025, 0.0847], ["Ge", 0.2455, 0.256, 0.0879], ["Ge", 0.9985, 0.5004, 0.0847], ["Ge", 0.2562, 0.7455, 0.0854], ["Ge", 0.4987, 0.9998, 0.0842], ["Ge", 0.7591, 0.2404, 0.0853], ["Ge", 0.5033, 0.4968, 0.0848], ["Ge", 0.7422, 0.7569, 0.0863], ["Ge", 0.1375, 0.3861, 0.0423], ["Ge", 0.3626, 0.1269, 0.0474], ["Ge", 0.127, 0.8683, 0.0456], ["Ge", 0.4011, 0.6451, 0.0419], ["Ge", 0.6248, 0.3558, 0.045], ["Ge", 0.9029, 0.1475, 0.0393], ["Ge", 0.6276, 0.8827, 0.0388], ["Ge", 0.8632, 0.6251, 0.0469], ["Ge", 0.0756, 0.2475, 0.9892], ["Ge", 0.2313, 0.0129, 0.0049], ["Ge", 0.979, 0.7607, 0.0075], ["Ge", 0.3007, 0.4894, 0.0045], ["Ge", 0.4757, 0.2517, 0.0026], ["Ge", 0.7892, 0.9934, 0.0034], ["Ge", 0.55, 0.7329, 0.9869], ["Ge", 0.7257, 0.5062, 0.0072], ["O", 0.1119, 0.6897, 0.5536], ["O", 0.21, 0.7917, 0.4859], ["O", 0.2192, 0.4311, 0.7105], ["O", 0.8692, 0.5921, 0.9106], ["O", 0.2802, 0.2728, 0.4747], ["O", 0.4127, 0.0276, 0.7106], ["Ta", 0.4628, 0.627, 0.8176], ["O", 0.3281, 0.979, 0.9651], ["O", 0.1668, 0.7532, 0.9073], ["O", 0.1113, 0.0963, 0.9841], ["O", 0.8327, 0.3507, 0.8847], ["O", 0.6522, 0.785, 0.9468], ["O", 0.3931, 0.8964, 0.4514], ["O", 0.5704, 0.555, 0.6842], ["O", 0.5556, 0.0331, 0.543], ["O", 0.4204, 0.2691, 0.7959], ["O", 0.5861, 0.0555, 0.465], ["O", 0.2366, 0.0554, 0.8982], ["O", 0.3161, 0.9177, 0.5504], ["Ta", 0.7955, 0.3676, 0.5834], ["O", 0.5136, 0.4752, 0.8361], ["Ta", 0.2042, 0.4666, 0.7659], ["O", 0.6079, 0.5879, 0.9857], ["O", 0.027, 0.9179, 0.5265], ["O", 0.7804, 0.9957, 0.5236], ["O", 0.3448, 0.6165, 0.6943], ["O", 0.4109, 0.389, 0.9893], ["O", 0.76, 0.0362, 0.9513], ["O", 0.8042, 0.4368, 0.9681], ["O", 0.6173, 0.6179, 0.4489], ["Ta", 0.207, 0.388, 0.9127], ["O", 0.3459, 0.0291, 0.7883], ["Ta", 0.0483, 0.2172, 0.7846], ["O", 0.1884, 0.3065, 0.786], ["Ta", 0.7825, 0.2592, 0.8367], ["Ta", 0.1086, 0.1193, 0.8711], ["O", 0.9921, 0.6939, 0.848], ["Ta", 0.2236, 0.4257, 0.5952], ["O", 0.2997, 0.2173, 0.7194], ["O", 0.0258, 0.6849, 0.9646], ["Ta", 0.9865, 0.5691, 0.5324], ["Ta", 0.7132, 0.0706, 0.7301], ["O", 0.0312, 0.5222, 0.6749], ["O", 0.446, 0.4543, 0.4759], ["Ta", 0.9074, 0.4317, 0.924], ["O", 0.9831, 0.058, 0.9007], ["Ta", 0.4649, 0.3184, 0.8472], ["O", 0.7678, 0.1994, 0.4712], ["Ta", 0.5876, 0.8128, 0.8962], ["O", 0.5415, 0.2874, 0.6776], ["O", 0.012, 0.9391, 0.6807], ["O", 0.8673, 0.2656, 0.6206], ["Ta", 0.1657, 0.9172, 0.6505], ["O", 0.6213, 0.2715, 0.8521], ["O", 0.7798, 0.1049, 0.8661], ["O", 0.1157, 0.1165, 0.4473], ["Ta", 0.9934, 0.7032, 0.9063], ["O", 0.7344, 0.2382, 0.5514], ["O", 0.4193, 0.1786, 0.878], ["O", 0.7906, 0.3945, 0.8036], ["O", 0.2686, 0.5358, 0.9499], ["O", 0.35, 0.3927, 0.8857], ["Ta", 0.4083, 0.1453, 0.7548], ["O", 0.3468, 0.4164, 0.5546], ["Ta", 0.9968, 0.9311, 0.7354], ["O", 0.3116, 0.3213, 0.6332], ["Ta", 0.1614, 0.8369, 0.5398], ["Ta", 0.3015, 0.8678, 0.7789], ["O", 0.822, 0.4042, 0.6907], ["O", 0.8985, 0.7177, 0.5281], ["O", 0.5712, 0.1122, 0.7579], ["Ta", 0.8709, 0.8722, 0.5035], ["O", 0.3518, 0.1829, 0.5475], ["O", 0.0826, 0.5161, 0.8034], ["Ta", 0.0593, 0.6829, 0.7962], ["O", 0.5689, 0.6874, 0.8615], ["O", 0.1036, 0.4649, 0.556], ["O", 0.6362, 0.0073, 0.6855], ["O", 0.7735, 0.1852, 0.7822], ["Ta", 0.3028, 0.6706, 0.9166], ["O", 0.7873, 0.1972, 0.708], ["Ta", 0.4788, 0.9522, 0.6682], ["O", 0.8246, 0.9563, 0.7437], ["O", 0.8797, 0.3838, 0.4444], ["O", 0.0249, 0.5513, 0.4777], ["O", 0.4832, 0.9447, 0.8989], ["O", 0.3277, 0.8841, 0.6527], ["O", 0.2154, 0.2925, 0.9574], ["O", 0.7164, 0.8871, 0.8749], ["O", 0.1445, 0.6226, 0.7428], ["Ta", 0.4123, 0.044, 0.5659], ["O", 0.8562, 0.4672, 0.538], ["Ta", 0.3982, 0.3258, 0.5102], ["O", 0.1871, 0.7729, 0.8094], ["O", 0.341, 0.6218, 0.8675], ["Ta", 0.4846, 0.6736, 0.7112], ["O", 0.5393, 0.7962, 0.6774], ["O", 0.1048, 0.3303, 0.6217], ["O", 0.4391, 0.7382, 0.9405], ["Ta", 0.6398, 0.4051, 0.6762], ["O", 0.141, 0.7568, 0.6711], ["O", 0.966, 0.7797, 0.7627], ["O", 0.1299, 0.0785, 0.8187], ["O", 0.5431, 0.2537, 0.5079], ["O", 0.9623, 0.2203, 0.8335], ["O", 0.0717, 0.4937, 0.909], ["Ta", 0.1731, 0.6002, 0.6827], ["Ta", 0.208, 0.249, 0.671], ["O", 0.1612, 0.9094, 0.7469], ["O", 0.6733, 0.4167, 0.6171], ["Ta", 0.8276, 0.9927, 0.9024], ["Ta", 0.9576, 0.3789, 0.6537], ["O", 0.4817, 0.1677, 0.9571], ["O", 0.7503, 0.7986, 0.4728], ["O", 0.196, 0.0892, 0.6553], ["O", 0.6516, 0.3971, 0.7376], ["O", 0.0138, 0.0925, 0.7499], ["O", 0.9364, 0.928, 0.4546], ["O", 0.9891, 0.2997, 0.9489], ["O", 0.4065, 0.7899, 0.8164], ["O", 0.9174, 0.8438, 0.9081], ["O", 0.3835, 0.8034, 0.7377], ["O", 0.1447, 0.2793, 0.8761], ["Ta", 0.6725, 0.1316, 0.5112], ["Ta", 0.3956, 0.0694, 0.9201], ["O", 0.228, 0.5566, 0.6274], ["O", 0.335, 0.5365, 0.7888], ["O", 0.5364, 0.6437, 0.7665], ["O", 0.9102, 0.4782, 0.6102], ["O", 0.1346, 0.8978, 0.5977], ["O", 0.0517, 0.2706, 0.6888], ["Ta", 0.7964, 0.3317, 0.7483], ["O", 0.8835, 0.8742, 0.991], ["O", 0.968, 0.3378, 0.7578], ["O", 0.4652, 0.0438, 0.6201]]}, "structure_after_r2scan": {"lattice_angstrom": [[11.361, 0.0, 0.0], [0.0, 11.361, 0.0], [0.0, 0.0, 33.181]], "sites_fractional": [["Ge", 0.014, 0.011, 0.4197], ["Ge", 0.2168, 0.2127, 0.427], ["Ge", 0.977, 0.4821, 0.4269], ["Ge", 0.2751, 0.7915, 0.4345], ["Ge", 0.4952, 0.9838, 0.4247], ["Ge", 0.7776, 0.2651, 0.4238], ["Ge", 0.5081, 0.5067, 0.4299], ["Ge", 0.7099, 0.7189, 0.4256], ["Ge", 0.1233, 0.3714, 0.3874], ["Ge", 0.3737, 0.1215, 0.3862], ["Ge", 0.135, 0.8735, 0.3842], ["Ge", 0.3682, 0.6281, 0.3916], ["Ge", 0.6211, 0.3703, 0.3873], ["Ge", 0.8762, 0.125, 0.3808], ["Ge", 0.619, 0.8658, 0.3819], ["Ge", 0.8709, 0.6269, 0.3868], ["Ge", 0.0015, 0.2521, 0.3408], ["Ge", 0.2528, 0.0004, 0.3411], ["Ge", 0.0003, 0.7493, 0.3435], ["Ge", 0.2493, 0.501, 0.345], ["Ge", 0.4976, 0.2488, 0.3431], ["Ge", 0.7473, 0.996, 0.3418], ["Ge", 0.4912, 0.7428, 0.342], ["Ge", 0.748, 0.4978, 0.3434], ["Ge", 0.125, 0.125, 0.2996], ["Ge", 0.375, 0.375, 0.2996], ["Ge", 0.125, 0.625, 0.2996], ["Ge", 0.375, 0.875, 0.2996], ["Ge", 0.625, 0.125, 0.2996], ["Ge", 0.875, 0.375, 0.2996], ["Ge", 0.625, 0.625, 0.2996], ["Ge", 0.875, 0.875, 0.2996], ["Ge", 0.0, 0.0, 0.2568], ["Ge", 0.25, 0.25, 0.2568], ["Ge", 0.0, 0.5, 0.2568], ["Ge", 0.25, 0.75, 0.2568], ["Ge", 0.5, 0.0, 0.2568], ["Ge", 0.75, 0.25, 0.2568], ["Ge", 0.5, 0.5, 0.2568], ["Ge", 0.75, 0.75, 0.2568], ["Ge", 0.125, 0.375, 0.214], ["Ge", 0.375, 0.125, 0.214], ["Ge", 0.125, 0.875, 0.214], ["Ge", 0.375, 0.625, 0.214], ["Ge", 0.625, 0.375, 0.214], ["Ge", 0.875, 0.125, 0.214], ["Ge", 0.625, 0.875, 0.214], ["Ge", 0.875, 0.625, 0.214], ["Ge", 0.0, 0.25, 0.1712], ["Ge", 0.25, 0.0, 0.1712], ["Ge", 0.0, 0.75, 0.1712], ["Ge", 0.25, 0.5, 0.1712], ["Ge", 0.5, 0.25, 0.1712], ["Ge", 0.75, 0.0, 0.1712], ["Ge", 0.5, 0.75, 0.1712], ["Ge", 0.75, 0.5, 0.1712], ["Ge", 0.125, 0.125, 0.1284], ["Ge", 0.375, 0.375, 0.1284], ["Ge", 0.125, 0.625, 0.1284], ["Ge", 0.375, 0.875, 0.1284], ["Ge", 0.625, 0.125, 0.1284], ["Ge", 0.875, 0.375, 0.1284], ["Ge", 0.625, 0.625, 0.1284], ["Ge", 0.875, 0.875, 0.1284], ["Ge", 0.999, 0.0028, 0.0836], ["Ge", 0.2499, 0.2524, 0.0875], ["Ge", 0.0032, 0.4975, 0.0851], ["Ge", 0.2541, 0.7486, 0.0842], ["Ge", 0.4999, 0.9996, 0.085], ["Ge", 0.7588, 0.2396, 0.0852], ["Ge", 0.5026, 0.4973, 0.0837], ["Ge", 0.7494, 0.7526, 0.0876], ["Ge", 0.1428, 0.3831, 0.0416], ["Ge", 0.3667, 0.1257, 0.0454], ["Ge", 0.1243, 0.8677, 0.0419], ["Ge", 0.3936, 0.6418, 0.0394], ["Ge", 0.6255, 0.3557, 0.0435], ["Ge", 0.9074, 0.1546, 0.0379], ["Ge", 0.6404, 0.8876, 0.0429], ["Ge", 0.8723, 0.6233, 0.0468], ["Ge", 0.0886, 0.2484, 0.9872], ["Ge", 0.2319, 0.0139, 0.003], ["Ge", 0.9742, 0.7594, 0.003], ["Ge", 0.2974, 0.4896, 0.0008], ["Ge", 0.4747, 0.2566, 0.0003], ["Ge", 0.7946, 0.9964, 0.0048], ["Ge", 0.5586, 0.736, 0.9996], ["Ge", 0.7346, 0.5055, 0.0083], ["O", 0.1051, 0.676, 0.5501], ["O", 0.2059, 0.7766, 0.4819], ["O", 0.1991, 0.4358, 0.7062], ["O", 0.8545, 0.5838, 0.8995], ["O", 0.2743, 0.2647, 0.4733], ["O", 0.4062, 0.0569, 0.696], ["Ta", 0.4466, 0.6399, 0.8091], ["O", 0.3265, 0.9905, 0.9618], ["O", 0.1488, 0.7386, 0.9012], ["O", 0.1075, 0.0938, 0.983], ["O", 0.827, 0.3305, 0.8856], ["O", 0.5771, 0.8026, 0.9515], ["O", 0.3886, 0.8914, 0.4486], ["O", 0.557, 0.5286, 0.6807], ["O", 0.5467, 0.0169, 0.5359], ["O", 0.4159, 0.274, 0.7889], ["O", 0.5909, 0.0471, 0.4593], ["O", 0.2219, 0.065, 0.8969], ["O", 0.3106, 0.9034, 0.546], ["Ta", 0.7757, 0.3471, 0.5855], ["O", 0.4957, 0.4865, 0.8327], ["Ta", 0.1929, 0.4707, 0.7623], ["O", 0.6335, 0.6048, 0.9865], ["O", 0.0245, 0.9037, 0.5211], ["O", 0.7782, 0.9876, 0.5209], ["O", 0.3353, 0.6285, 0.6919], ["O", 0.414, 0.3956, 0.9868], ["O", 0.753, 0.0384, 0.953], ["O", 0.805, 0.4407, 0.9653], ["O", 0.6162, 0.6089, 0.4462], ["Ta", 0.1844, 0.3824, 0.9124], ["O", 0.3324, 0.0428, 0.7716], ["Ta", 0.0486, 0.2113, 0.7822], ["O", 0.1785, 0.315, 0.786], ["Ta", 0.7708, 0.2471, 0.8369], ["Ta", 0.0911, 0.116, 0.8687], ["O", 0.9879, 0.7124, 0.841], ["Ta", 0.219, 0.4213, 0.593], ["O", 0.259, 0.2188, 0.7161], ["O", 0.9993, 0.6804, 0.9584], ["Ta", 0.9774, 0.5554, 0.53], ["Ta", 0.6916, 0.0686, 0.7267], ["O", 0.0156, 0.5298, 0.6716], ["O", 0.4438, 0.4432, 0.4735], ["Ta", 0.8993, 0.4345, 0.9198], ["O", 0.9649, 0.0533, 0.8979], ["Ta", 0.4512, 0.3289, 0.8398], ["O", 0.7658, 0.1951, 0.4705], ["Ta", 0.5383, 0.8197, 0.8965], ["O", 0.4937, 0.2777, 0.6994], ["O", 0.983, 0.938, 0.6719], ["O", 0.8747, 0.2593, 0.6156], ["Ta", 0.146, 0.9112, 0.6464], ["O", 0.6059, 0.2747, 0.8454], ["O", 0.7578, 0.0946, 0.8645], ["O", 0.111, 0.1101, 0.4456], ["Ta", 0.9781, 0.7003, 0.8994], ["O", 0.7158, 0.2246, 0.5511], ["O", 0.3946, 0.2114, 0.8776], ["O", 0.7882, 0.3887, 0.8057], ["O", 0.247, 0.5268, 0.9491], ["O", 0.3118, 0.4231, 0.8802], ["Ta", 0.4076, 0.1733, 0.7378], ["O", 0.3423, 0.4086, 0.5525], ["Ta", 0.9859, 0.9352, 0.7266], ["O", 0.2908, 0.3026, 0.6281], ["Ta", 0.157, 0.8225, 0.536], ["Ta", 0.2981, 0.8893, 0.76], ["O", 0.8083, 0.4057, 0.6939], ["O", 0.8919, 0.7043, 0.5243], ["O", 0.5562, 0.0939, 0.7563], ["Ta", 0.8657, 0.8621, 0.5005], ["O", 0.3532, 0.171, 0.546], ["O", 0.0806, 0.5349, 0.7993], ["Ta", 0.0589, 0.7028, 0.7893], ["O", 0.5373, 0.713, 0.8529], ["O", 0.0959, 0.454, 0.5547], ["O", 0.6237, 0.9894, 0.6845], ["O", 0.7631, 0.1827, 0.7799], ["Ta", 0.2743, 0.6379, 0.9006], ["O", 0.7266, 0.2158, 0.7044], ["Ta", 0.4643, 0.9309, 0.6657], ["O", 0.8216, 0.9702, 0.7386], ["O", 0.8677, 0.3814, 0.4407], ["O", 0.018, 0.5342, 0.476], ["O", 0.4617, 0.9672, 0.8912], ["O", 0.3085, 0.8822, 0.6486], ["O", 0.2261, 0.2747, 0.954], ["O", 0.6877, 0.8794, 0.8849], ["O", 0.1395, 0.6326, 0.7375], ["Ta", 0.4086, 0.0267, 0.5623], ["O", 0.8535, 0.449, 0.5416], ["Ta", 0.3936, 0.3148, 0.5081], ["O", 0.1728, 0.8148, 0.7953], ["O", 0.3062, 0.6369, 0.8466], ["Ta", 0.4858, 0.6678, 0.7028], ["O", 0.5411, 0.7752, 0.6639], ["O", 0.088, 0.3508, 0.6238], ["O", 0.3915, 0.7313, 0.9178], ["Ta", 0.6201, 0.3755, 0.6838], ["O", 0.1181, 0.7484, 0.6627], ["O", 0.9586, 0.7856, 0.7542], ["O", 0.1268, 0.0798, 0.8163], ["O", 0.5362, 0.2393, 0.5027], ["O", 0.9495, 0.2074, 0.8289], ["O", 0.061, 0.5017, 0.902], ["Ta", 0.1653, 0.6, 0.6786], ["Ta", 0.1745, 0.2414, 0.6661], ["O", 0.162, 0.9086, 0.7228], ["O", 0.6509, 0.3555, 0.6266], ["Ta", 0.8081, 0.9864, 0.9034], ["Ta", 0.9373, 0.3921, 0.6541], ["O", 0.4808, 0.1775, 0.9538], ["O", 0.7428, 0.7918, 0.4704], ["O", 0.167, 0.0852, 0.6491], ["O", 0.6439, 0.4063, 0.7424], ["O", 0.0232, 0.0898, 0.745], ["O", 0.9277, 0.9187, 0.451], ["O", 0.0143, 0.3266, 0.9469], ["O", 0.39, 0.795, 0.7962], ["O", 0.9008, 0.8398, 0.9043], ["O", 0.4089, 0.8377, 0.7201], ["O", 0.1213, 0.2764, 0.8747], ["Ta", 0.6663, 0.1188, 0.5075], ["Ta", 0.3808, 0.0888, 0.9177], ["O", 0.2298, 0.5528, 0.6249], ["O", 0.3341, 0.5333, 0.7774], ["O", 0.5318, 0.6505, 0.7582], ["O", 0.8496, 0.4797, 0.6163], ["O", 0.125, 0.8889, 0.5929], ["O", 0.0189, 0.2621, 0.6849], ["Ta", 0.7885, 0.3325, 0.7511], ["O", 0.8785, 0.8738, 0.9879], ["O", 0.9603, 0.3313, 0.7565], ["O", 0.4698, 0.0118, 0.6152]]}, "definitions": "The barrier for holes is the channel's valence edge less the insulator's, and that for electrons is the insulator's conduction edge less the channel's. By our own rule, the glass's valence edge passes over one filled level for every 20 anions, which in oxides usually puts it 0.2 to 0.7 eV under the highest, and with nitrogen can put it further. Its conduction edge passes over up to as many empty levels that are spread over fewer than ten atoms.", "run_times": ["r²SCAN and HSE06 on the channel's crystal in our DFT code (8 atoms): 44 s on 16 vCPUs (Intel Xeon).", "melt, quench and vibrations of the glass with PET-MAD, 6 runs (98 atoms): 900 to 1,981 s each on 4 vCPUs (AMD EPYC, Intel Xeon).", "r²SCAN relaxation of the glass in our DFT code, 6 runs (98 atoms): 135 to 507 s each on 16 vCPUs (AMD EPYC, Intel Xeon).", "levels of the glass in our DFT code, once with HSE06 and twice with dielectric-dependent PBE0, 6 runs (98 atoms): 205 to 414 s each on 16 vCPUs (AMD EPYC).", "melt and quench of the insulator on the channel with PET-MAD, 10 runs (223 atoms): 546 to 2,212 s each on 16 vCPUs (AMD EPYC, Intel Xeon).", "r²SCAN relaxation of the stack in our DFT code, 10 runs (223 atoms): 285 to 540 s each on 16 vCPUs (AMD EPYC, Intel Xeon)."]}